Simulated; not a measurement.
{"formula": "Y2MnZnC", "space_group": "P4/mmm", "property": "magnetocrystalline anisotropy and orbital moments", "method": {"name": "r²SCAN with spin–orbit coupling, in the projected form, by second variation, summed by tetrahedra", "program": "dft", "known_error": "On 20 ferromagnetic metals in our tests, given their measured structures and orders, it had the measured easy direction for 16 and the anisotropy constant within a factor of two for 10, but another order can reverse its sign. r²SCAN has no unique form for spins that can tilt. On 60 random magnets with small cells, in the DFT code but with smearing, older PAW data and coarser k-meshes, the spin–orbit part in its multicollinear form, which we trust less, differed from the projected form's by a median of 21%, and had the other sign for 6. In the projected form, second variation came within 10% of self-consistent runs for 56 of the 58 of those that had both."}, "notes": ["In the calculated order, spins are opposed in all of the Mn–Mn pairs at 3.91 Å and in none at 4.94 Å. The real crystal's pattern can be another.", "The anisotropy is for 0 K, and includes the dipolar energy. We haven't tested the orbital moments against measurements.", "The remaining notes are on the crystal's structure and ground state.", "r²SCAN can give a metal moments that are too large, or that the real one lacks, and can choose the wrong order."], "structure": {"cell": {"a": 4.943, "c": 3.912}, "sites": [["Y", "2e", 0, 0.5, 0.5], ["Mn", "1a", 0, 0, 0], ["Zn", "1c", 0.5, 0.5, 0], ["C", "1b", 0, 0, 0.5]], "relaxed_in": "r²SCAN", "starting_structure": "a calculated one from the Alexandria database"}, "values": {"anisotropy_constant_MJ_per_m3": -0.43, "anisotropy_energy_meV_per_magnetic_atom": -0.25, "easy_plane_at_right_angles_to": "c", "direction_is_clear_of_the_k_point_error": true, "orbital_moments_μB": {"spins along c": {"Mn": 0.006}, "spins along a": {"Mn": 0.004}}}, "ground_state": {"method": "r²SCAN", "program": "dft", "energy_above_hull_meV_per_atom": 0, "magnetic_order": "antiferromagnetic"}, "notes_on_the_results": {"notes": ["Spin–orbit coupling is added to the collinear state by second variation. In r²SCAN the spin moments within atomic spheres are Mn ±2.95, Zn ±0.09 μB.", "The spins lie in the plane at right angles to c. Along c they cost 0.254 meV per magnetic atom more, so K = −0.43 MJ/m³, to within about 0.02 from the k-points and how they are summed.", "In meV per magnetic atom, the energy along a less that along c is made of −0.200 from spin–orbit coupling in second variation with smearing, −0.019 from removing the smearing and −0.035 from the dipolar fields between the atoms (without a sample's shape). Half the change in each element's spin–orbit energy is Y +0.058, Mn −0.220, Zn −0.039, C +0.003. That splits what two elements cause together equally between them, and would add up to the first part if second order were exact.", "Orbital moments are means over a site's atoms, projected on orthogonalised (Löwdin) atomic orbitals, in second variation, and positive where parallel to the atom's spin.", "The dipolar part is summed over the spin density of the run without spin–orbit coupling. It leaves out each atom's field on itself, taking an atom to be all the points that lie nearest to it. With touching spheres as the atoms, it would be −0.068 meV per magnetic atom, in place of −0.035.", "In its projected form, r²SCAN sees the spin density only along the direction that is being tested, so a tilt of the spins away from that direction has no exchange field.", "The finest k-mesh has 1,728 points. The directions' energies are summed on it by tetrahedra, which have no smearing but converge more slowly with the k-mesh. The density, the spin and orbital moments and the elements' shares have a Gaussian smearing of 0.1 eV. The PAW data and the cutoff, of 528 eV, are the defaults of the DFT code."]}, "run_times": {"this_property": ["r²SCAN single point (10 atoms, 216 k-points, spin-polarised): 28 s on 4 vCPUs (Intel Xeon).", "NumPy and SciPy, dipolar sum over the spin density: 10 s on 4 vCPUs (Intel Xeon).", "r²SCAN single point with force-theorem magnetic anisotropy, continued from the converged state (10 atoms, 216 k-points, 1,728-point k-mesh for the non-self-consistent bands, spin-polarised): 3.9 min on 4 vCPUs (Intel Xeon).", "Together these used 18 vCPU-minutes."]}}